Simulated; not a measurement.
{"formula": "Bi2RhS4Cl", "space_group": "C2/m", "property": "Bader charges", "method": {"name": "r²SCAN+rVV10, with Bader's analysis of the density", "program": "our DFT code", "known_error": "In our tests on over 100 crystals, our DFT code's and VASP's mean charges of an element differed by 0.01 e in the median, and by about 0.3 e at most, in perchlorates, where our DFT code's match a calculation with all the electrons."}, "notes": ["A Bader charge is not an oxidation state: in a salt it's usually smaller, and in an alloy it also counts how the atoms share the space.", "Our own script averages the atoms' charges, and gives any maximum of the density on a bond between two like atoms of a non-metal or metalloid to those atoms.", "The values leave out spin–orbit coupling."], "caution": "The crystal's structure or ground state is in some doubt; see the notes after the results.", "structure": {"cell": {"a": 11.583, "b": 3.766, "c": 8.978, "beta": 115.24}, "sites": [["Bi", "4i", 0.1945, 0, 0.7407], ["Rh", "2a", 0, 0, 0], ["S", "4i", 0.1542, 0, 0.2841], ["S", "4i", 0.3871, 0, 0.0436], ["Cl", "2d", 0, 0.5, 0.5]], "relaxed_in": "r²SCAN+rVV10", "starting_structure": "a calculated one, made by putting other elements into a structure from the Materials Project or the Crystallography Open Database and relaxing it with the learned potential PET-OMat"}, "values": {"mean_charges_e": {"Bi": 1.4, "Rh": 0.62, "S": -0.68, "Cl": -0.69}, "mean_basin_volumes_Å3": {"Bi": 21.5, "Rh": 14.5, "S": 23.2, "Cl": 26.8}}, "ground_state": {"method": "r²SCAN+rVV10", "program": "our DFT code", "energy_above_hull_meV_per_atom": 36, "magnetic_order": "none"}, "notes_on_the_results": {"notes": ["The remaining notes are on the crystal's structure and ground state.", "In our tests on compounds of Rh, Ir, Pd, Pt or Au with oxygen or a halogen, so narrow a gap in r²SCAN+rVV10 was typically 45 to 65% narrower than HSE06's, which may itself be too wide."]}, "run_times": {"this_property": ["Our DFT code, r²SCAN+rVV10 single point with Bader charges (8 atoms, 240 k-points): 38 s on 4 vCPUs (Intel Xeon)."]}}